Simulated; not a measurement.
{"formula": "Sc5RhIr4", "space_group": "P4/mmm", "property": "Bader charges", "method": {"name": "r²SCAN, with Bader's analysis of the density", "program": "our DFT code", "known_error": "In our tests on over 100 crystals, our DFT code's and VASP's mean charges of an element differed by 0.01 e in the median, and by about 0.3 e at most, in perchlorates, where our DFT code's match a calculation with all the electrons."}, "notes": ["A Bader charge is not an oxidation state: in a salt it's usually smaller, and in an alloy it also counts how the atoms share the space.", "Our own script averages the atoms' charges, and gives any maximum of the density on a bond between two like atoms of a non-metal or metalloid to those atoms.", "Electrons between the atoms, as in an electride, count as an atom's unless the density has a maximum there.", "The values leave out spin–orbit coupling."], "values": {"mean_charges_e": {"Sc": 1.62, "Rh": -1.47, "Ir": -1.66}, "mean_basin_volumes_Å3": {"Sc": 9.5, "Rh": 22.3, "Ir": 23.9}}, "structure": {"cell": {"a": 3.206, "c": 16.11}, "sites": [["Sc", "1a", 0, 0, 0], ["Sc", "2g", 0, 0, 0.2003], ["Sc", "2g", 0, 0, 0.4006], ["Rh", "1d", 0.5, 0.5, 0.5], ["Ir", "2h", 0.5, 0.5, 0.1003], ["Ir", "2h", 0.5, 0.5, 0.301]], "relaxed_in": "r²SCAN", "starting_structure": "a calculated one from the Alexandria database"}, "ground_state": {"method": "r²SCAN", "program": "our DFT code", "energy_above_hull_meV_per_atom": 5, "magnetic_order": "none"}, "run_times": {"this_property": ["Our DFT code, r²SCAN single point with Bader charges (10 atoms, 512 k-points): 30 s on 4 vCPUs (AMD EPYC)."]}}